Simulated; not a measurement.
{"material": "amorphous SiO₂/largely crystalline HfO₂ with an oxide layer of 50% Ta and 50% Y, at 3.6×10¹⁴ cations/cm²", "family": "thinner and thicker dipole layers between amorphous silica and largely crystalline hafnia", "design": {"dopant": "Y", "codopant": "Ta", "share": 50, "cations": 4}, "added_cations_1e14_per_cm2": {"Ta": 1.81, "Y": 1.81}, "method": "Learned potentials made this structure. NEP89 quenched the two films, and PET-MAD relaxed them, and then, with every mass set to 25 u, melted the middle of the stack at 5000 K, held it at 3200 K for 4.5 ps, cooled it to 1400 K in 9 ps and then to 100 K, and relaxed it. r²SCAN at 500 eV (PAW, Γ point, dipole correction) then relaxed it for up to 12 steps, towards 0.12 eV/Å. Atoms tagged 0 stayed where the potentials put them, and those tagged 2 moved as one body. The undoped stacks' and crystalline oxides' values were calculated beforehand in the DFT code, with the same PAW files. A threshold shift is the vacuum step of a blank, which is the same stack with a layer of HfO₂, less this stack's. The blank's layer has as many cations as this one. What HSE06 adds to the blank is taken from a blank with eight. No cell was tested for whether bonds still join the silica to the hafnia.", "check_against_measurements": "At this dose the method failed its check. With La, Al and Y, mean shifts from the blank were 0.165 V off, where predicting no shift gives 0.166, though the three came out in the measured order. From the stack with no layer, which wasn't the check's zero, they were 0.05 V off. The measured values were interpolated or scaled from other doses, and the other elements and quantities are unchecked at this one. Measured with Ta alone, in other stacks: about +0.1 V from a cap of unknown dose (Sato et al., VLSI Symposium 2008). Measured with Y alone, in other stacks: −0.14 V for 0.1 nm of its oxide, and −0.22 V for 0.7 nm (Zheng et al., IEEE Transactions on Electron Devices, 2022).", "limits": "There is no silicon channel, gate metal or fixed charge, and the layer was put at the interface by hand. The potentials have no explicit long-range electrostatics. PET-MAD's energies favour large dipoles more than r²SCAN's do, so it probably exaggerates differences between layers. The slab's free faces can set its gap. The melt's height is fixed by an assumed volume for each oxide, which the added thickness mostly repeats.", "note": "This is one small glass. Its step scatters from glass to glass by 0.6 to 1.2 V, depending on the layer, so only the mean of many is a prediction. A state's shares are as the DFT code divides it among the atoms, and another division would give other shares.", "zero_of_the_shifts": "The blank only adds HfO₂ to HfO₂, which should shift nothing, yet its vacuum step lies 0.21 ± 0.05 V from that of the stack with no layer, for an unknown cause. So the zero of these shifts is unsure by about that much, and those from the blank were mostly more negative than the measured ones. This layer's mean shift is negative from the blank and positive from the stack with no layer, so the calculation doesn't show which way it moves a threshold.", "threshold_shift_of_all_cells_V": {"mean": -0.13, "standard_error": 0.082, "cells": 127, "mean_from_the_stack_with_no_layer": 0.084}, "r2SCAN": {"vacuum_step_hafnia_less_silica_eV": -1.56, "slab_gap_eV": 4.213, "highest_filled_state_shares": {"O": 0.95, "Si": 0.0, "Hf": 0.05, "Y": 0.0, "Ta": 0.0}, "lowest_empty_state_shares": {"O": 0.38, "Si": 0.01, "Hf": 0.18, "Y": 0.01, "Ta": 0.43}, "threshold_shift_V": -0.52, "largest_force_left_eV_per_angstrom": 0.105, "dopants": {"Ta": {"effective_coordination_number": 4.96, "oxygen_bond_angstrom": 1.942, "share_of_its_oxygens_on_Si": 0.6, "share_of_its_oxygens_on_Hf": 0.3}, "Y": {"effective_coordination_number": 4.98, "oxygen_bond_angstrom": 2.254, "share_of_its_oxygens_on_Si": 0.4, "share_of_its_oxygens_on_Hf": 0.7}}, "Si_O_Si_bridges": 44, "oxygens_on_one_Si": 9, "O_O_bonds": 0}, "structure_from_the_learned_potentials": {"cell_angstrom": [10.5, 10.5, 28.0], "elements": "O O O O O Si O Si O O O O Si O Si O Si O Si O O O O Si O Si Si Si O Si O O O Si O Si Si O Si Si O O Si O O Si O Si O O O O O O O Si Si O O O O Si O O O O O O Si O O Si O Hf O O O O Hf Hf O O Hf O O Hf O O Hf O Hf O O O O O Hf O Hf O O O O O O O Hf O O O Hf Hf Hf O O Hf O Hf Hf O O O Hf Hf Hf O O O O O O Hf Hf Hf O O Hf O O O O O O Hf O O Y O Y Ta O O Ta O O O", "tags": "000101110101011001100000000101101110000000101101110011000101111110111101122221211211221121212222121122221221211221121212221111222112111211111212111111111111", "positions_angstrom": [[1.98, 3.914, 7.912], [7.871, 2.614, 8.03], [5.545, 5.747, 6.534], [5.034, 8.252, 10.439], [4.013, 0.08, 5.954], [1.154, 1.842, 11.71], [3.55, 4.92, 10.506], [2.08, 4.732, 11.158], [9.98, 6.447, 5.152], [9.312, 4.831, 12.438], [4.756, 4.007, 8.302], [6.654, 0.831, 11.917], [0.583, 4.335, 8.642], [7.083, 9.725, 9.777], [3.74, 8.812, 11.241], [0.914, 9.46, 8.892], [7.845, 2.907, 6.415], [2.006, 3.188, 11.618], [1.963, 0.075, 9.446], [8.814, 4.104, 5.894], [8.344, 1.584, 5.58], [6.611, 7.559, 8.211], [1.002, 4.284, 5.498], [5.262, 9.753, 6.57], [1.362, 9.98, 6.378], [8.335, 0.04, 6.102], [10.143, 5.045, 5.993], [9.049, 8.214, 12.246], [5.351, 8.254, 5.946], [9.039, 3.272, 12.726], [10.163, 2.224, 12.224], [2.798, 0.661, 8.206], [3.77, 4.973, 17.49], [7.753, 0.187, 10.904], [1.885, 0.773, 12.692], [9.176, 7.733, 5.791], [5.084, 4.227, 6.732], [10.095, 8.07, 7.087], [2.203, 3.553, 6.324], [0.196, 9.522, 7.443], [6.27, 3.27, 6.164], [4.989, 9.603, 8.157], [3.44, 0.524, 13.101], [9.394, 0.018, 7.357], [8.536, 1.417, 10.192], [4.936, 4.279, 9.933], [2.123, 1.965, 6.019], [1.605, 7.225, 12.715], [8.814, 9.729, 11.704], [6.111, 5.371, 10.287], [6.756, 10.362, 6.441], [8.835, 9.25, 5.173], [0.105, 7.84, 12.448], [4.035, 9.526, 12.712], [10.26, 2.956, 8.814], [2.582, 0.539, 6.606], [6.294, 7.138, 6.664], [3.11, 10.02, 10.409], [7.734, 7.048, 5.983], [2.607, 7.726, 11.51], [8.47, 4.228, 9.964], [5.95, 2.306, 12.262], [6.018, 2.83, 13.903], [1.711, 5.617, 12.463], [1.087, 1.139, 10.268], [10.331, 5.324, 7.595], [5.394, 2.995, 10.827], [0.945, 5.05, 10.034], [8.756, 2.761, 9.331], [9.001, 2.997, 14.345], [3.7, 4.014, 5.916], [5.951, 8.749, 9.164], [8.396, 7.132, 11.176], [1.793, 7.204, 21.32], [5.291, 0.521, 22.848], [0.043, 0.834, 21.021], [5.29, 3.328, 22.786], [3.332, 7.384, 17.045], [8.794, 1.954, 21.315], [0.243, 3.271, 15.504], [1.762, 9.925, 19.187], [1.791, 0.521, 22.843], [3.455, 3.359, 18.709], [8.535, 3.673, 16.93], [5.294, 8.581, 22.794], [5.294, 7.205, 21.324], [0.747, 9.765, 16.897], [8.735, 9.821, 18.391], [3.544, 9.87, 22.419], [10.496, 7.152, 17.346], [0.045, 9.872, 22.417], [8.759, 2.176, 19.207], [3.542, 0.836, 21.028], [8.793, 5.769, 22.845], [5.288, 5.768, 22.848], [7.047, 8.613, 20.843], [1.918, 0.703, 17.608], [0.043, 6.088, 21.026], [7.203, 3.741, 15.357], [5.282, 7.784, 18.913], [1.791, 5.768, 22.841], [3.542, 6.088, 21.025], [1.789, 3.328, 22.78], [7.042, 6.089, 21.032], [6.127, 2.795, 16.682], [3.536, 3.358, 20.83], [0.04, 4.617, 22.41], [7.283, 7.404, 16.995], [0.042, 8.608, 20.84], [3.263, 2.207, 17.117], [10.39, 3.326, 18.705], [3.539, 4.618, 22.412], [5.292, 1.954, 21.319], [8.31, 5.682, 15.329], [5.453, 7.765, 15.241], [7.044, 9.871, 22.424], [5.282, 2.503, 19.202], [1.792, 1.953, 21.312], [7.33, 8.546, 18.695], [1.796, 8.579, 22.789], [8.792, 3.33, 22.784], [0.038, 3.359, 20.827], [1.777, 6.025, 17.589], [5.281, 6.337, 17.115], [0.02, 8.859, 18.518], [0.372, 2.06, 17.018], [7.041, 3.362, 20.833], [7.043, 0.839, 21.034], [8.794, 8.58, 22.797], [9.115, 4.802, 19.038], [3.619, 10.0, 17.312], [7.041, 4.619, 22.416], [7.104, 3.29, 18.559], [3.364, 8.672, 18.739], [8.759, 7.338, 19.186], [8.798, 0.522, 22.845], [8.832, 5.899, 17.425], [1.776, 2.096, 19.205], [0.314, 4.827, 16.709], [1.817, 7.354, 19.15], [7.523, 3.223, 12.1], [3.552, 8.612, 20.838], [1.674, 4.581, 18.912], [8.794, 7.207, 21.325], [1.985, 3.242, 14.759], [2.135, 7.651, 14.158], [4.059, 2.641, 15.164], [4.345, 1.747, 12.646], [3.508, 8.818, 15.276], [7.731, 5.371, 11.308], [6.707, 5.885, 12.973], [8.18, 8.059, 13.646], [7.001, 6.841, 14.534], [5.814, 5.278, 15.452], [3.5, 0.498, 14.728], [6.574, 5.21, 18.189]]}, "structure_after_r2SCAN": {"cell_angstrom": [10.5, 10.5, 28.0], "elements": "O O O O O Si O Si O O O O Si O Si O Si O Si O O O O Si O Si Si Si O Si O O O Si O Si Si O Si Si O O Si O O Si O Si O O O O O O O Si Si O O O O Si O O O O O O Si O O Si O Hf O O O O Hf Hf O O Hf O O Hf O O Hf O Hf O O O O O Hf O Hf O O O O O O O Hf O O O Hf Hf Hf O O Hf O Hf Hf O O O Hf Hf Hf O O O O O O Hf Hf Hf O O Hf O O O O O O Hf O O Y O Y Ta O O Ta O O O", "tags": "000101110101011001100000000101101110000000101101110011000101111110111101122221211211221121212222121122221221211221121212221111222112111211111212111111111111", "positions_angstrom": [[1.98, 3.914, 7.912], [7.871, 2.614, 8.03], [5.545, 5.747, 6.534], [5.036, 8.22, 10.422], [4.013, 0.08, 5.954], [1.175, 1.808, 11.701], [3.552, 4.891, 10.509], [2.082, 4.693, 11.152], [9.98, 6.447, 5.152], [9.299, 4.766, 12.457], [4.756, 4.007, 8.302], [6.648, 0.766, 11.888], [0.583, 4.335, 8.642], [7.102, 9.689, 9.759], [3.731, 8.759, 11.214], [0.914, 9.46, 8.892], [7.845, 2.907, 6.415], [2.03, 3.152, 11.62], [1.976, 0.058, 9.441], [8.814, 4.104, 5.894], [8.344, 1.584, 5.58], [6.611, 7.559, 8.211], [1.002, 4.284, 5.498], [5.262, 9.753, 6.57], [1.362, 9.98, 6.378], [8.335, 0.04, 6.102], [10.143, 5.045, 5.993], [9.056, 8.164, 12.253], [5.351, 8.254, 5.946], [9.033, 3.2, 12.702], [10.175, 2.184, 12.179], [2.798, 0.661, 8.206], [3.889, 4.722, 17.51], [7.767, 0.139, 10.89], [1.877, 0.724, 12.692], [9.176, 7.733, 5.791], [5.084, 4.227, 6.732], [10.095, 8.07, 7.087], [2.203, 3.553, 6.324], [0.196, 9.522, 7.443], [6.27, 3.27, 6.164], [4.989, 9.603, 8.157], [3.421, 0.431, 13.109], [9.394, 0.018, 7.357], [8.547, 1.372, 10.176], [4.93, 4.238, 9.938], [2.123, 1.965, 6.019], [1.604, 7.179, 12.68], [8.802, 9.681, 11.725], [6.109, 5.318, 10.302], [6.756, 10.362, 6.441], [8.835, 9.25, 5.173], [0.119, 7.816, 12.421], [4.022, 9.445, 12.696], [10.26, 2.956, 8.814], [2.582, 0.539, 6.606], [6.294, 7.138, 6.664], [3.112, 9.985, 10.401], [7.734, 7.048, 5.983], [2.597, 7.668, 11.462], [8.476, 4.185, 9.982], [5.948, 2.23, 12.244], [6.049, 2.708, 13.891], [1.705, 5.57, 12.457], [1.111, 1.129, 10.254], [10.331, 5.324, 7.595], [5.351, 2.94, 10.838], [0.944, 5.032, 10.04], [8.762, 2.729, 9.328], [9.014, 2.847, 14.302], [3.7, 4.014, 5.916], [5.948, 8.74, 9.157], [8.398, 7.095, 11.181], [1.879, 6.904, 21.278], [5.377, 0.221, 22.806], [0.129, 0.534, 20.98], [5.376, 3.028, 22.744], [3.391, 7.131, 16.985], [8.88, 1.654, 21.273], [0.262, 3.03, 15.483], [1.852, 9.645, 19.148], [1.877, 0.221, 22.801], [3.548, 3.08, 18.675], [8.639, 3.388, 16.879], [5.38, 8.281, 22.752], [5.38, 6.905, 21.283], [0.85, 9.482, 16.858], [8.846, 9.54, 18.38], [3.63, 9.57, 22.378], [10.586, 6.875, 17.344], [0.13, 9.572, 22.376], [8.842, 1.885, 19.156], [3.628, 0.535, 20.986], [8.879, 5.469, 22.803], [5.374, 5.467, 22.806], [7.133, 8.313, 20.801], [2.01, 0.435, 17.563], [0.128, 5.787, 20.984], [7.249, 3.555, 15.346], [5.364, 7.497, 18.874], [1.877, 5.468, 22.799], [3.628, 5.788, 20.983], [1.875, 3.028, 22.739], [7.128, 5.789, 20.991], [6.188, 2.579, 16.659], [3.622, 3.058, 20.789], [0.126, 4.317, 22.368], [7.36, 7.206, 16.92], [0.128, 8.308, 20.798], [3.345, 1.954, 17.083], [10.475, 3.038, 18.659], [3.625, 4.318, 22.37], [5.377, 1.654, 21.277], [8.375, 5.469, 15.326], [5.508, 7.592, 15.232], [7.13, 9.571, 22.382], [5.379, 2.228, 19.169], [1.877, 1.653, 21.27], [7.421, 8.292, 18.656], [1.882, 8.279, 22.747], [8.877, 3.03, 22.742], [0.124, 3.059, 20.785], [1.861, 5.744, 17.556], [5.355, 6.113, 17.087], [0.117, 8.58, 18.481], [0.468, 1.795, 16.97], [7.127, 3.062, 20.791], [7.129, 0.539, 20.992], [8.88, 8.28, 22.755], [9.181, 4.496, 19.01], [3.723, 9.749, 17.292], [7.127, 4.319, 22.375], [7.206, 3.029, 18.516], [3.444, 8.393, 18.696], [8.812, 7.049, 19.144], [8.883, 0.222, 22.803], [8.906, 5.626, 17.41], [1.87, 1.801, 19.168], [0.362, 4.557, 16.712], [1.917, 7.06, 19.119], [7.514, 3.157, 12.082], [3.637, 8.312, 20.796], [1.76, 4.289, 18.862], [8.88, 6.907, 21.283], [2.021, 3.116, 14.783], [2.149, 7.584, 14.12], [4.111, 2.501, 15.158], [4.348, 1.651, 12.677], [3.575, 8.65, 15.242], [7.732, 5.332, 11.316], [6.748, 5.809, 12.992], [8.24, 7.959, 13.679], [7.096, 6.713, 14.579], [5.875, 5.098, 15.427], [3.473, 0.358, 14.735], [6.734, 4.973, 18.082]]}, "run_times": ["melt and quench of 2 cells with the learned potential PET-MAD, 64 runs (156 atoms): 2,221 to 5,518 s each on 4 vCPUs (AMD EPYC, Intel Xeon).", "r²SCAN relaxation, 127 runs (156 atoms): 96 to 543 s each on 16 vCPUs (AMD EPYC, Intel Xeon).", "HSE06 single point, 4 runs (156 atoms): 345 to 803 s each on 16 vCPUs (AMD EPYC, Intel Xeon)."]}